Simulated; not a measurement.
{"formula": "Ta4MoSe9S", "space_group": "R3m", "property": "plasma frequency and Fermi velocity", "method": {"name": "r²SCAN+rVV10", "program": "The DFT code and BoltzTraP2 26.3.1", "known_error": "In our tests on 28 metals, its plasma frequencies missed the measured ones by 13% in the median and were mostly too high, most of all in the magnets Fe and FeSn, at 1.7 and 2.6 times the measured."}, "notes": ["BoltzTraP2 interpolated the bands from 540 irreducible k-points. The sums over the Fermi surface are at 300 K, without spin–orbit coupling. The plasma frequency is Drude's, unscreened. All electrons are taken to have one mean free path λ, which isn't calculated. Correlations that make electrons heavier are left out.", "These are the figures of the magnetic order that is given, and can change much with that order.", "The remaining notes are on the crystal's structure and ground state.", "The magnetic orders were compared without spin–orbit coupling, which is strong on Ta, and can change which is lowest."], "caution": "Some of these results are doubtful; see the notes after them.", "values": {"plasma_frequency_eV": 1.99, "rms_fermi_velocity_1e5_m_per_s": 2.89, "resistivity_times_mean_free_path_1e-16_ohm_m2": 37.8, "lowest_plasma_frequency_eV": 0.15, "highest_plasma_frequency_eV": 2.43, "resistivity_times_mean_free_path_along_best_axis_1e-16_ohm_m2": 25.3, "resistivity_times_mean_free_path_along_worst_axis_1e-16_ohm_m2": null, "spin_polarisation_of_current_percent": 2}, "structure": {"cell": {"a": 3.414, "c": 96.698}, "sites": [["Ta", "3a", 0, 0, 0], ["Ta", "3a", 0, 0, 0.2002], ["Ta", "3a", 0, 0, 0.4007], ["Ta", "3a", 0, 0, 0.7989], ["Mo", "3a", 0, 0, 0.6], ["Se", "3a", 0, 0, 0.1498], ["Se", "3a", 0, 0, 0.316], ["Se", "3a", 0, 0, 0.3507], ["Se", "3a", 0, 0, 0.5162], ["Se", "3a", 0, 0, 0.5509], ["Se", "3a", 0, 0, 0.7167], ["Se", "3a", 0, 0, 0.7514], ["Se", "3a", 0, 0, 0.9166], ["Se", "3a", 0, 0, 0.9501], ["S", "3a", 0, 0, 0.1167]], "relaxed_in": "r²SCAN+rVV10", "starting_structure": "a calculated one, made by putting other elements into a structure from the Materials Project or the Crystallography Open Database and relaxing it with the learned potential PET-OMat"}, "ground_state": {"method": "r²SCAN+rVV10", "program": "dft", "energy_above_hull_meV_per_atom": 12, "magnetic_order": "ferromagnetic", "kind_of_order_is_decided_in_this_method": false}, "notes_on_the_results": {"notes": ["The plasma frequency is 2.43 eV in the ab plane and 0.15 along c, with a root mean square of 1.99.", "The resistivity times λ is 25.3 × 10⁻¹⁶ Ω m² in the ab plane and 5200 along c, with a harmonic mean of 37.8. A product of over 999 isn't given as a value, since it is only rough, and the k-mesh's noise can make it far too low.", "The mean plasma frequency is 1.42 eV for the majority spin and 1.39 eV for the minority spin, which add in squares. In these sums the two spins have 0.12 and 0.27 states per eV and atom, with root-mean-square velocities of 3.71 and 2.44 × 10⁵ m/s. With one relaxation time, the current's spin polarisation is 2%, in favour of the majority spin.", "A plasma frequency under 0.2 eV may be mostly the k-mesh's noise.", "The remaining notes are on the crystal's structure and ground state.", "The magnetic order is undecided, since the lowest states are too close to rank with confidence. DFT often gives a metal weak moments that the real one lacks, so this one's may not be real."]}, "run_times": {"this_property": ["r²SCAN+rVV10 single point with band energies, 7 runs (15 atoms, 512 k-points, spin-polarised): from 67 s (bands at 30 k-points) to 3.8 min (bands at 540 k-points) on 16 vCPUs (AMD EPYC), summing to 17 min.", "BoltzTraP2, band interpolation and Boltzmann transport, 4 runs (15 atoms, 12 bands): from 4 s (30 irreducible k-points) to 7 s (540 irreducible k-points) on 4 vCPUs, summing to 20 s.", "Together these used 4.5 vCPU-hours."]}}